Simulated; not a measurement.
{"formula": "Dy2MoO6", "space_group": "C2/c", "property": "band gap under pressure", "method": {"name": "r²SCAN, from cells of slightly less and more volume with the shape and atoms relaxed, at 0 K", "program": "our DFT code", "known_error": "In our tests of r²SCAN on nine mostly stiff crystals without moments, the gap's dE/d ln V was on average 1.0 eV from the measured one and its dE/dP 7 meV per GPa, though a soft crystal's error per GPa can be many times that; none of those tests used our PAW files with 4f in the core."}, "notes": ["With 4f held in the core, the band edges are those of the other electrons, and the real crystal may have a 4f level between them.", "The remaining notes are on the crystal's structure and ground state.", "Dy is calculated as trivalent, with its 4f electrons held in the core, so their moment and levels are left out. Its PAW file is pslibrary's, regenerated with an added f projector that was set by agreement with VASP.", "The gap in r²SCAN is usually too narrow, but the 4f levels that are left out, above all Pr's and Tb's, can really lie inside a wide gap, and make the real one narrower still."], "caution": "The crystal's structure or ground state is in some doubt; see the notes after the results.", "values": {"gap_slope_with_pressure_meV_per_GPa": -20.6, "gap_slope_with_log_volume_eV": 2.67, "least_direct_gap_slope_with_log_volume_eV": 2.74, "hydrostatic_bulk_modulus_GPa": 130}, "structure": {"cell": {"a": 16.34, "b": 11.014, "c": 5.34, "beta": 108.3}, "sites": [["Dy", "4e", 0, 0.1078, 0.25], ["Dy", "4e", 0, 0.6355, 0.25], ["Dy", "8f", 0.168, 0.1165, 0.8791], ["Mo", "8f", 0.1545, 0.3591, 0.4383], ["O", "8f", 0.0725, 0.2357, 0.5832], ["O", "8f", 0.08, 0.4684, 0.4855], ["O", "8f", 0.0916, 0.0182, 0.0792], ["O", "8f", 0.1057, 0.2796, 0.1313], ["O", "8f", 0.2283, 0.2965, 0.7404], ["O", "8f", 0.2356, 0.4478, 0.3617]], "relaxed_in": "r²SCAN", "starting_structure": "a measured one from the Crystallography Open Database"}, "ground_state": {"method": "r²SCAN", "program": "our DFT code", "energy_above_hull_meV_per_atom": 0, "band_gap_eV": 2.32, "magnetic_order_without_4f_moments": "none"}, "notes_on_the_results": {"notes": ["With 2% less and more volume (steps of 0.02 in ln V), and the shape and atoms relaxed, the pressure changes by +2.72 and −2.46 GPa, which is a bulk modulus of 130 GPa. Each 1% of volume changes a by 0.39%, b by 0.37% and c by 0.31%, and the angles too.", "The r²SCAN gap changes by −51 meV when squeezed and by +56 meV when stretched, so dE/d ln V is 2.67 eV and dE/dP is −20.6 meV per GPa.", "The least direct gap changes by −52 meV when squeezed and by +57 meV when stretched, so its dE/d ln V is 2.74 eV and its dE/dP is −21.1 meV per GPa.", "The remaining notes are on the crystal's structure and ground state.", "Learned potentials relaxed some other structures of this formula and put them higher, and DFT didn't calculate them, so one may still be lower."]}, "run_times": {"this_property": ["Our DFT code, r²SCAN relaxation in a fixed cell, 7 runs (36 atoms, 105 k-points): from 41 s (4 steps) to 72 s (6 steps) on 16 vCPUs (AMD EPYC), summing to 6.6 min.", "Our DFT code, r²SCAN single point with band energies, 3 runs (36 atoms, bands at 51 k-points): from 20 s (30 k-points) to 24 s (24 k-points) on 16 vCPUs (AMD EPYC), summing to 64 s.", "Together these used 2.0 vCPU-hours."]}}